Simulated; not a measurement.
{"formula": "CaPt5B2", "space_group": "Immm", "property": "plasma frequency and Fermi velocity", "method": {"name": "r²SCAN", "program": "The DFT code and BoltzTraP2 26.3.1", "known_error": "In our tests on 28 metals, its plasma frequencies missed the measured ones by 13% in the median and were mostly too high, most of all in the magnets Fe and FeSn, at 1.7 and 2.6 times the measured."}, "notes": ["BoltzTraP2 interpolated the bands from 283 irreducible k-points. The sums over the Fermi surface are at 300 K, without spin–orbit coupling. The plasma frequency is Drude's, unscreened. All electrons are taken to have one mean free path λ, which isn't calculated. Correlations that make electrons heavier are left out."], "values": {"plasma_frequency_eV": 4.71, "rms_fermi_velocity_1e5_m_per_s": 6.39, "resistivity_times_mean_free_path_1e-16_ohm_m2": 16.0, "lowest_plasma_frequency_eV": 4.05, "highest_plasma_frequency_eV": 5.33, "resistivity_times_mean_free_path_along_best_axis_1e-16_ohm_m2": 13.6, "resistivity_times_mean_free_path_along_worst_axis_1e-16_ohm_m2": 19.1}, "structure": {"cell": {"a": 3.987, "b": 6.42, "c": 9.145}, "sites": [["Ca", "2a", 0, 0, 0], ["Pt", "2d", 0.5, 0, 0.5], ["Pt", "8l", 0, 0.2128, 0.3453], ["B", "4j", 0.5, 0, 0.2623]], "relaxed_in": "r²SCAN", "starting_structure": "a calculated one from the Alexandria database"}, "ground_state": {"method": "r²SCAN", "program": "dft", "energy_above_hull_meV_per_atom": 102, "magnetic_order": "none"}, "notes_on_the_results": {"notes": ["The plasma frequency is 5.33 eV along b, 4.66 along a and 4.05 along c, with a root mean square of 4.71. On their own k-mesh, these sums have 0.30 states per eV and atom at the Fermi level.", "The resistivity times λ is 13.6 × 10⁻¹⁶ Ω m² along b, 16.2 along a and 19.1 along c, with a harmonic mean of 16.0."]}, "run_times": {"this_property": ["r²SCAN single point with band energies (8 atoms, 360 k-points, bands at 112 k-points): 17 s on 4 vCPUs (AMD EPYC).", "r²SCAN single point with band energies, 2 runs (8 atoms, 360 k-points): 10 s (bands at 283 k-points) and 12 s (bands at 320 k-points) on 16 vCPUs (AMD EPYC).", "BoltzTraP2, band interpolation and Boltzmann transport, 2 runs (8 atoms, 4 bands): 10 s (112 irreducible k-points) and 12 s (283 irreducible k-points) on 4 vCPUs (AMD EPYC).", "Together these used 8.5 vCPU-minutes."]}}